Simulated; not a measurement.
{"formula": "CoAu2F8", "space_group": "P2_1/c", "property": "band gap", "method": {"name": "HSE06, without phonons or spin–orbit coupling, but for the values that name the coupling", "program": "dft", "known_error": "In our tests on 44 magnetic insulators of 3d metals, HSE06 missed the measured gap, mostly an edge of absorption, by 0.7 eV on average, and was usually too wide."}, "notes": ["Excitations within a partly filled d shell can absorb light far below this gap.", "That is with the moments along c, and is only an estimate, since a magnet's band edges may be other states in the two methods.", "Coordinates of k are in the reciprocal axes of the conventional cell.", "The remaining notes are on the crystal's structure and ground state.", "r²SCAN+U can choose the wrong magnetic order, or give one to a crystal that really has none."], "values": {"band_gap_eV": 2.89, "gap_type": "direct", "valence_top_at": "zone-boundary point k = (0.5, 0.5, 0)", "conduction_bottom_at": "zone-boundary point k = (0.5, 0.5, 0)", "least_direct_gap_eV": 2.89, "band_gap_with_spin_orbit_eV": 2.94, "sizes_of_the_largest_moments_within_atomic_spheres_μB": {"Co": 2.64}}, "structure": {"cell": {"a": 5.547, "b": 5.492, "c": 10.781, "beta": 110.3}, "sites": [["Co", "2a", 0, 0, 0], ["Au", "4e", 0.368, 0.2063, 0.3384], ["F", "4e", 0.0664, 0.1032, 0.1919], ["F", "4e", 0.1663, 0.2049, 0.4568], ["F", "4e", 0.3282, 0.692, 0.516], ["F", "4e", 0.4353, 0.701, 0.2757]], "relaxed_in": "r²SCAN+U (U = 2.3 eV on Co)", "starting_structure": "a guess, made by putting other elements into another crystal's structure, and relaxing or resizing it with learned potentials"}, "ground_state": {"method": "r²SCAN+U", "program": "dft", "energy_above_hull_meV_per_atom": 0, "band_gap_eV": 1.93, "band_gap_with_spin_orbit_eV": 1.99, "magnetic_order": "antiferromagnetic"}, "notes_on_the_results": {"notes": ["The conduction bands are as low at the zone-boundary point k = (0.5, 0, 0), to within 0.01 eV.", "The gap with spin–orbit coupling is HSE06's, plus the 0.05 eV that the coupling adds to the gap in r²SCAN+U on this structure."]}, "run_times": {"this_property": ["HSE06 single point with band energies (22 atoms, 24 k-points, bands at 5 k-points, spin-polarised): 1.9 min on 16 vCPUs (AMD EPYC)."]}}